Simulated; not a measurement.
{"formula": "Pu3Si2", "space_group": "P2_1/c", "property": "Bader charges", "method": {"name": "r²SCAN, with Bader's analysis of the density", "program": "our DFT code", "known_error": "In our tests on over 100 crystals, our DFT code's and VASP's mean charges of an element differed by 0.01 e in the median, and by about 0.3 e at most, in perchlorates, where our DFT code's match a calculation with all the electrons."}, "notes": ["Sites are numbered by element in the order of the structure's list, and are given only where an element's atoms differ by 0.05 e or more.", "A Bader charge is not an oxidation state: in a salt it's usually smaller, and in an alloy it also counts how the atoms share the space.", "Our own script averages the atoms' charges, and gives any maximum of the density on a bond between two like atoms of a non-metal or metalloid to those atoms.", "Electrons between the atoms, as in an electride, count as an atom's unless the density has a maximum there.", "The values leave out spin–orbit coupling.", "The remaining notes are on the crystal's structure and ground state.", "The crystal's structure is within 0.1 Å of space group P4/mnc.", "A partly filled 5f shell has several states in r²SCAN, and a calculation can end in one that is up to 0.1 eV per atom above the lowest, with another gap and another ranking of the magnetic orders. In our tests, r²SCAN's volumes for metals with moments on plutonium ran from 6% too small to 10% too large. An order of the 5f electrons can distort a crystal far more here than it really does: in our tests it strained a cubic one by 3.5%.", "The ground state's moments on plutonium are the spins alone, without the orbital moments that spin–orbit coupling brings. The real moments on plutonium, and their order, may be quite different, and in many such metals they vanish.", "DFT can miss strong correlation in the 5f bands of plutonium, so the real states at the Fermi level may be quite different.", "r²SCAN can give a metal moments that are too large, or that the real one lacks, and can choose the wrong order."], "caution": "The crystal's structure or ground state is in some doubt; see the notes after the results.", "structure": {"cell": {"a": 7.543, "b": 7.534, "c": 11.178, "beta": 132.25}, "sites": [["Pu", "4e", 0.1605, 0.191, 0.4979], ["Pu", "4e", 0.2826, 0.0019, 0.2829], ["Pu", "4e", 0.3114, 0.6621, 0.5018], ["Si", "4e", 0.137, 0.1125, 0.7496], ["Si", "4e", 0.3626, 0.6136, 0.2499]], "relaxed_in": "r²SCAN", "starting_structure": "a calculated one from the Materials Project"}, "values": {"mean_charges_e": {"Pu": 0.86, "Si": -1.29}, "charges_of_unlike_sites_e": {"Pu1": 1.0, "Pu2": 0.59, "Pu3": 1.0}, "mean_basin_volumes_Å3": {"Pu": 23.9, "Si": 22.9}}, "ground_state": {"method": "r²SCAN", "program": "our DFT code", "energy_above_hull_meV_per_atom": 43, "magnetic_order": "ferromagnetic"}, "notes_on_the_results": {"notes": ["The remaining notes are on the crystal's structure and ground state.", "The crystal's relaxation began in space group P4/mbm with 10 atoms in the primitive cell, and didn't keep that symmetry.", "Spin–orbit coupling takes the ground state's density of states at the Fermi level from 1.07 to 1.34 per eV per atom. So large a change may come from a sharp peak, and is then unreliable."]}, "run_times": {"this_property": ["Our DFT code, r²SCAN single point with Bader charges, with its SCF unconverged (40 atoms, 128 k-points, spin-polarised): 45 min on 16 vCPUs (AMD EPYC).", "Our DFT code, r²SCAN single point with Bader charges (40 atoms, 128 k-points, spin-polarised): 3.3 h on 32 vCPUs (Intel Xeon).", "Together these used 118 vCPU-hours."]}}